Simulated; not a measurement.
{"formula": "Tl2NpBr2Cl4", "space_group": "C2/m", "property": "band gap", "method": {"name": "HSE06, without phonons or spin–orbit coupling", "program": "dft", "known_error": "We have no test on such magnets, and in our tests on four magnetic dioxides of actinides HSE06 missed the measured gap by 0.3 eV on average."}, "notes": ["Whether the gap is direct is judged in the zone of the magnetic cell, which is twice as large as the crystal's primitive cell and folds its bands.", "Spin–orbit coupling, which is left out, splits a partly filled f shell, and may change this gap markedly.", "The remaining notes are on the crystal's structure and ground state.", "A partly filled 5f shell has several states in r²SCAN, and a calculation can end in one that is up to 0.1 eV per atom above the lowest, with another gap and another ranking of the magnetic orders.", "The ground state's moments on neptunium are the spins alone, without the orbital moments that spin–orbit coupling brings. The real moments on neptunium, and their order, may be quite different, or they may vanish.", "r²SCAN puts the filled 5f levels of neptunium too high and the empty ones too low, so the real gap may be much wider than r²SCAN's, as it was by 1.5 to 2 eV in our tests of three dioxides.", "r²SCAN+rVV10 can choose the wrong magnetic order, or give one to a crystal that really has none."], "caution": "The crystal's structure or ground state is in some doubt; see the notes after the results.", "values": {"band_gap_eV": 3.27, "gap_type": "indirect, but nearly direct", "least_direct_gap_eV": 3.29, "band_gap_with_spin_orbit_eV": null}, "structure": {"cell": {"a": 13.03, "b": 7.134, "c": 7.344, "beta": 125.58}, "sites": [["Tl", "4i", 0.2409, 0, 0.7703], ["Np", "2a", 0, 0, 0], ["Br", "4i", 0.2564, 0, 0.3332], ["Cl", "8j", 0.0378, 0.2527, 0.7907]], "relaxed_in": "r²SCAN+rVV10", "starting_structure": "a calculated one from the Alexandria database"}, "ground_state": {"method": "r²SCAN+rVV10", "program": "dft", "energy_above_hull_meV_per_atom": 5, "band_gap_eV": 1.72, "band_gap_with_spin_orbit_eV": 1.59, "magnetic_order": "antiferromagnetic"}, "notes_on_the_results": {"notes": ["HSE06 with spin–orbit coupling isn't set up here for magnets. The change that the coupling makes in r²SCAN+rVV10 would leave a gap of 3.14 eV, but what it does to this partly filled shell there needn't hold in HSE06.", "The remaining notes are on the crystal's structure and ground state.", "The crystal's relaxation moved far from the starting structure."]}, "run_times": {"this_property": ["HSE06 single point with band energies, 2 runs (18 atoms, 18 k-points, bands at 6 k-points, spin-polarised): 8.0 to 9.0 min each on 32 vCPUs (Intel Xeon).", "PBEsol+U single point, with its SCF unconverged (18 atoms, 4 k-points, spin-polarised): 67 s on 4 vCPUs (Intel Xeon).", "PBEsol+U single point, 2 runs (18 atoms, 4 k-points, spin-polarised): 18 s to 2.4 min each on 4 vCPUs (Intel Xeon).", "PBEsol+U search for the lowest filling of the orbitals (18 atoms, 4 k-points, spin-polarised, light settings): 3.4 min on 4 vCPUs (Intel Xeon).", "Together these used 9.5 vCPU-hours."]}}